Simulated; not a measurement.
{"formula": "NdCuAl3", "space_group": "I4mm", "property": "orbital make-up of the electronic states", "method": {"name": "r²SCAN, with Löwdin's projections of the states", "program": "our DFT code", "known_error": "In our tests on 61 crystals, our DFT code and VASP agreed within 0.05 eV on a centre and 1 point on a share nine times in ten, but another choice of orbitals often changes a share by 10 to 60% of itself, and typically moves a centre by 0.1 eV, or by 0.3 for an early metal's d and 0.7 for a metal's p."}, "notes": ["Our DFT code projects the states on free atoms' orbitals, made orthogonal by Löwdin's method, and our own script averages over energy, so counts and shares are approximate.", "A shell's centre is the mean energy of the middle 80% of its filled states, over all its element's atoms, and its marks are the means around their 10% and 90% points. Its count includes its share of the bonds, so a formally empty shell has one too.", "Energies are from the Fermi level, and states are counted down to −12 eV, or −17 for Nd 5d and Al 3p. A shell may have gaps between its marks, so its centre is a mean and needn't be a level. Weight in a distant band can pull a mark far out, and the centre too.", "Densities of states are of both spins, and are converged to about 5%, except beside narrow peaks and in dips. Those at the Fermi level are averaged over about 0.1 eV, so beside a steep edge they take in its tail.", "The rest of the states lies in shells that aren't named, such as most elements' outer s, or in no orbital, as between the atoms. Most metals' empty p shells aren't projected on, so their neighbours' counts and shares take in part of that weight.", "The d shell of Nd is wide enough to take in part of the neighbours' states, so its weight in the filled states and at the Fermi level can be too high.", "The remaining notes are on the crystal's structure and ground state.", "Nd is calculated as trivalent, with its 4f electrons held in the core, so their moment and levels are left out. Its PAW file is pslibrary's, regenerated with an added f projector that was set by agreement with VASP."], "structure": {"cell": {"a": 4.222, "c": 10.583}, "sites": [["Nd", "2a", 0, 0, 0], ["Cu", "2a", 0, 0, 0.3672], ["Al", "2a", 0, 0, 0.5921], ["Al", "4b", 0, 0.5, 0.2508]], "relaxed_in": "r²SCAN", "starting_structure": "a calculated one from the Materials Project"}, "values": {"filled_shells": {"Nd 5d": {"electrons_per_atom": 2.4, "centre_eV": -2.05, "lower_mark_eV": -5.7, "upper_mark_eV": -0.4}, "Cu 3d": {"electrons_per_atom": 9.7, "centre_eV": -3.73, "lower_mark_eV": -4.3, "upper_mark_eV": -2.9}, "Al 3p": {"electrons_per_atom": 2.2, "centre_eV": -2.99, "lower_mark_eV": -6.9, "upper_mark_eV": -0.8}}, "states_at_the_fermi_level_per_eV_per_atom": 0.25, "mean_states_per_eV_per_atom_in_ranges_from_the_fermi_level": {"−1.5 to 0 eV": 0.5, "−0.3 to 0 eV": 0.31, "0 to 0.3 eV": 0.2, "0 to 1.5 eV": 0.3}, "shares_at_the_fermi_level_percent": {"Al 3p": 42, "Nd 5d": 41, "Cu 3d": 5, "the rest": 13}, "states_at_the_fermi_level_per_eV_per_atom_of_its_element": {"Nd 5d": 0.5, "Cu 3d": 0.058, "Al 3p": 0.17}}, "ground_state": {"method": "r²SCAN", "program": "our DFT code", "energy_above_hull_meV_per_atom": 0, "magnetic_order_without_4f_moments": "none"}, "notes_on_the_results": {"notes": ["Within 1.5 eV of the Fermi level the density of states, per eV and atom and averaged over about 0.1 eV, is highest (0.79) at −1.45 eV. It stays above half of that from −2.58 to −0.48 eV, which reaches beyond those 1.5 eV. Within 1.5 eV of the Fermi level it is lowest (0.15) at +0.50 eV."]}, "run_times": {"this_property": ["Our DFT code, r²SCAN single point with density of states (5 atoms, 9×9×9 k-mesh, 17×17×17 k-mesh for the density of states): 33 s on 4 vCPUs (AMD EPYC)."]}}